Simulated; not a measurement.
{"film": "amorphous In–Ga–Zn oxide (In:Ga:Zn = 4:1:1)", "defect": "two H in an oxygen vacancy", "series": "Pairs of H in oxygen vacancies in amorphous In–Ga–Zn oxide (In:Ga:Zn = 4:1:1), from site to site", "method": "Plane-wave PAW DFT in our DFT code, at the one k-point (¼, ¼, ¼) and at the film's own fixed lattice. r²SCAN found the structures, with the middle of a smooth cutoff at 330 eV in the searches and then at 540 eV. HSE06, DD-PBE0 and HISS are single points at those structures, at 510 eV. DD-PBE0 has 1/ε∞ = 0.257 of exact exchange, by the film's calculated ε∞, and HISS is a double range-separated hybrid. An even number of electrons was relaxed without spin, and then tested for a lower magnetic state in r²SCAN, but in the hybrids only at saddles with a narrow gap. \"HSE06, relaxed\" is no single point, but has each structure converged again in HSE06. At each charge DFT relaxed starting structures about the site, and for a full shell that stayed there a learned potential proposed more. The lowest form at the site was taken, which needn't be the lowest in the cell. Where hops were searched, it then settled, step by step, into any lower minimum that it reaches with its electrons kept, either over less than 0.2 eV or, if that minimum is no hop away, by a way no higher than its lowest hop. Values are for the settled form unless they say otherwise. At charge 0 only forms with both H on metals were searched, and others may lie lower. At +2, which was searched less widely, the pair is H₂, or one H on metal with a hydroxyl near it. A formation energy has the Fermi level at the conduction edge, counts O from ½O₂ and H from ½H₂ at rest, and has Kumagai and Oba's correction for a charge's images. A level (q/q′) is the Fermi level at which those charges tie. Levels are counted from the same method's conduction edge in the perfect cell, with its atoms at rest, so a negative one is in the gap and a positive one in the band. That edge is at Γ, from a 2×2×2 mesh. Electrons that spread over more than a quarter of the atoms are the band's, and give no value. Atoms' shares and charges, lengths and harmonic wavenumbers are r²SCAN's. A free energy adds the ideal gas and three modes for each atom that comes or goes, and no other change in the film's vibrations or edges. To see whether the glass itself had relaxed, each full shell's form was undone, with any missing O put back in the best of up to 25 holes. A form one hop away wasn't, and may include such a gain. It's the end of one of the lowest few hops, and others may end lower. In, Ga and Zn count as bonded to O within 2.65, 2.35 and 2.5 Å, and to H within 2.45, 2.2 and 2.25. A bond to O is broken or made if it passes that by 0.15 Å on both sides. Coordinates are in Å from the O, the vacant site, the H or the middle of two H.", "film's_making": "The film is modelled by 7 cubic, periodic and stoichiometric cells of 174 atoms, with no surface and no hydrogen of their own. A learned potential cooled each from a melt, at 10 K/ps from 1,900 to 700 K, at no pressure. 1 more of this film's cells was dropped for beginning to crystallise. r²SCAN relaxed the cells to zero pressure, though a cube keeps a shear stress of about 1 GPa, and aged them: it put a vacancy (neutral, and +2) or a proton at each O, or a hydride beside each metal atom, relaxed, undid that and relaxed again, and kept any form that was over 0.04 eV lower with no O–O or metal–metal bond. A wider search can still find lower ones. A sputtered or ALD film isn't made so, and its structure may differ.", "known_errors": "At 34 sites r²SCAN's search was repeated with twice the effort and another seed. Of their 60 forms, 49 kept their energy within 0.05 eV. Seven came out lower, by up to 0.4 eV (about 30% of r²SCAN's gap), and four higher, by up to 0.75. Forms in five compositions were relaxed again in cells eight times as large, in r²SCAN at the lower cutoff and with no new search. Some bare vacancies then gave their electrons to the band, and fell by 0.4 to 1.5 eV (30% of r²SCAN's gap or more), so the small cell can hold forms that a film wouldn't. They were all three neutral ones whose filled level lay within 0.3 eV of the conduction edge, three of 13 from there to 0.7, and seven of nine at +1 within 0.6, but none of 13 deeper forms. With electrons kept at the defect, 39 levels moved by 0.05 eV (root mean square; 4% of that gap), and 81 formation energies by 0.06, but 20 others, in which more than five atoms move over 0.5 Å, by 0.18 (15%). At the same structures, 16 r²SCAN levels differed in VASP by 0.04 eV, and 40 formation energies by 0.07 (root mean squares; 3 and 5% of the gap). From each method's conduction edge, 29 levels lay on average 0.57 eV higher in r²SCAN than in the RPA with G₀W₀'s edge, and 0.40 higher in HSE06 (19 and 14% of G₀W₀'s gap). DD-PBE0's and HISS's differed from the RPA's by 2 and 5% of it (root mean squares), though their gaps are 17% wider.", "lab_check": "We found no measured thermodynamic level or formation energy of this defect in an amorphous film, so those and their trends with composition are unchecked. HSE06's gap of amorphous InGaZnO₄ is 21% under measured ones, and DD-PBE0's and HISS's are 8 to 9% over.", "cell": {"atoms": "In48 Ga12 Zn12 O102", "side_Å": 13.17, "film's_density_g/cm³": 6.37}, "site": "cell 6, site 86 (In3Zn), an O that was chosen at random, apart from its cell's others", "that_O_in_the_perfect_film": {"its_metals_(and_how_many_O_each_has)": "Zn at 2.02 Å (4 O), In at 2.16 Å (5 O), In at 2.16 Å (6 O), In at 2.39 Å (7 O)", "Bader_charge_e": -1.29, "electron's_potential_energy_over_the_mean_at_O_eV": 0.19, "atoms_within_3.5_Å_xyz": "O 0.00 0.00 0.00; Zn -0.58 -1.87 -0.49; In 0.20 1.49 1.55; In -0.55 1.41 -1.54; In 2.14 -0.57 -0.90; O 0.80 -1.86 -2.01; O 2.76 0.42 0.83; O 1.56 1.22 -2.15; O 0.38 2.95 -0.01; O 1.09 0.21 2.95; O -2.47 -1.07 1.65; O -2.71 1.28 -1.07; O -1.01 0.15 -3.10; Ga 2.31 -0.96 2.15; O -2.49 -1.87 -1.17; O 2.37 -2.21 0.74; O -1.87 2.19 1.93"}, "cell's_gap_eV": {"r²SCAN": 1.11, "HSE06": 2.15, "DD-PBE0": 2.91, "HISS": 3.1, "HSE06, relaxed": 2.23}, "calculated_static_permittivity_in_the_correction": 14.0, "charges": [{"charge": "+2", "starting_structures": "31", "hydrogen_is": "one H on metal and a hydroxyl", "hydrogen": [{"nearest_O_Å": 2.77, "its_metals": "In at 1.95 Å (4 O), In at 2.06 Å (5 O)", "other_H_Å": 3.75, "Bader_charge_e": -0.48}, {"nearest_O_Å": 0.969, "next_O_Å": 2.6, "between_those_O_Å": 3.36, "nearest_O's_metals": "Zn at 2.06 Å (4 O), Zn at 2.18 Å (4 O), In at 2.35 Å (6 O)", "other_H_Å": 3.75, "Bader_charge_e": 0.56}], "from_the_chosen_site_Å": 1.74, "film's_change": {"furthest_move": "Zn by 0.71 Å", "move_over_0.5_Å": "1 Zn and 1 O", "bonds_made": "1 Zn–O"}, "atoms_within_3.5_Å_xyz": "Zn -0.06 -0.34 -1.71; H 0.48 1.78 -0.33; H -0.48 -1.78 0.33; O 0.21 -1.99 -0.32; O -1.73 0.36 1.10; O -1.93 -0.49 -1.72; Ga -2.87 -0.42 -0.13; O 1.64 -0.38 -2.51; O 3.15 -0.71 0.20; In 2.03 -2.44 1.10; In 0.89 3.09 1.07; O 1.82 1.75 2.38; Ga 3.04 0.56 1.62; O -0.30 1.29 -3.23", "H's_wavenumbers_cm⁻¹": [3710, 1077, 945, 830, 733, 654], "formation_energy_eV": {"r²SCAN": 1.99, "HSE06": 2.1, "DD-PBE0": 2.76, "HISS": 3.05, "HSE06, relaxed": 2.24}, "of_which_the_images'_correction_in_r²SCAN_eV": 0.41, "to_add_for_a_free_energy_eV": {"for its O, against 0.2 bar of O₂": {"100 °C": -0.38}, "for its H, against 0.05 bar of H₂": {"100 °C": 0.72}, "note": "Those two gases can't be in equilibrium together. In H₂, water sets a far lower potential for O, which wasn't calculated."}}, {"charge": "+1", "starting_structures": "2, of which 2 gave electrons to the conduction band", "no_form": "r²SCAN found none here, and the hybrids weren't tried."}, {"charge": "0", "starting_structures": "39", "hydrogen_is": "two H on metals", "hydrogen": [{"nearest_O_Å": 2.56, "its_metals": "Zn at 1.64 Å (3 O), In at 2.06 Å (6 O)", "other_H_Å": 2.093, "Bader_charge_e": -0.48}, {"nearest_O_Å": 2.613, "its_metals": "In at 1.84 Å (4 O), In at 1.93 Å (5 O)", "other_H_Å": 2.093, "Bader_charge_e": -0.44}], "from_the_chosen_site_Å": 0.34, "film's_change": {"furthest_move": "O by 0.60 Å", "move_over_0.5_Å": "2 O and 1 Zn", "bonds_broken": "1 In–O", "bonds_made": "1 In–O and 1 Zn–O"}, "atoms_within_3.5_Å_xyz": "H 0.60 -0.86 0.01; H -0.60 0.86 -0.01; Zn -0.36 -1.91 -0.80; In 0.13 1.86 1.34; In -0.56 1.67 -1.75; In 2.26 -0.49 -1.16; O 2.67 0.66 0.55; O 1.03 0.50 2.67; O -2.44 -0.79 1.42; Ga 2.22 -0.73 1.87; O 1.52 1.35 -2.27; O 0.94 -1.73 -2.38; O -2.26 -1.77 -1.38; O 0.44 3.27 -0.25; O -0.97 0.31 -3.24; O -2.74 1.52 -1.36", "H's_wavenumbers_cm⁻¹": [1508, 1432, 1120, 949, 750, 554], "formation_energy_eV": {"r²SCAN": 4.23, "HSE06": 3.98, "DD-PBE0": 3.97, "HISS": 4.1, "HSE06, relaxed": 3.97}, "a_lower_form_one_hop_away": {"hop": "from two H on metals to H₂", "barrier_in_r²SCAN_eV": 0.56, "formation_energy_eV": {"r²SCAN": 4.04, "HSE06": 3.89, "DD-PBE0": 3.91, "HISS": 4.24, "HSE06, relaxed": 3.9}}, "to_add_for_a_free_energy_eV": {"for its O, against 0.2 bar of O₂": {"100 °C": -0.38}, "for its H, against 0.05 bar of H₂": {"100 °C": 0.62}, "note": "Those two gases can't be in equilibrium together. In H₂, water sets a far lower potential for O, which wasn't calculated."}}], "level_(+2/0)_from_the_conduction_edge_eV": {"r²SCAN": 1.12, "HSE06": 0.94, "DD-PBE0": 0.61, "HISS": 0.53, "HSE06, relaxed": 0.87}, "that_level_with_the_lower_forms_one_hop_away_eV": {"r²SCAN": 1.03, "HSE06": 0.9, "DD-PBE0": 0.57, "HISS": 0.6, "HSE06, relaxed": 0.83}, "stable_charge_at_the_conduction_edge,_before_any_hop": {"r²SCAN": "+2", "HSE06": "+2", "DD-PBE0": "+2", "HISS": "+2", "HSE06, relaxed": "+2"}, "those_methods_agree_on_it": true, "formation_energy_of_this_site's_vacancy_with_no_H,_before_any_settling_elsewhere,_by_charge_eV": {"+2": {"r²SCAN": 3.01, "HSE06": 2.98, "DD-PBE0": 3.66, "HISS": 3.95, "HSE06, relaxed": 3.15}, "0": {"r²SCAN": 3.7, "HSE06": 3.48, "DD-PBE0": 3.51, "HISS": 3.91, "HSE06, relaxed": 3.49}}, "energy_of_filling_it_from_H₂,_for_each_H,_with_electrons_at_the_conduction_edge_eV": {"from charge 0 to 0": {"r²SCAN": 0.27, "HSE06": 0.25, "DD-PBE0": 0.23, "HISS": 0.09, "HSE06, relaxed": 0.24}, "from charge +2 to 0": {"r²SCAN": 0.61, "HSE06": 0.5, "DD-PBE0": 0.16, "HISS": 0.08, "HSE06, relaxed": 0.41}}, "note_on_the_runs": "A run of rough relaxations has up to four, with the time of all and the steps of the longest.", "run_times": ["rough r²SCAN relaxations of a search, in our DFT code, 29 runs (174 to 175 atoms): 46 to 778 s each on 8 vCPUs (AMD EPYC).", "relaxations with a learned potential, and not DFT, 2 runs (175 atoms): 6 to 7 s each on one shared H100.", "r²SCAN relaxation and single point, in our DFT code, 3 runs (174 to 175 atoms): 281 to 290 s each on 8 vCPUs (AMD EPYC).", "single points in HSE06, DD-PBE0, HISS, with the search for lower states, in our DFT code, 3 runs (174 to 175 atoms): 40 to 54 s each on one H200.", "HSE06 relaxation and single point, in our DFT code, 3 runs (174 to 175 atoms): 23 to 30 s each on one H200.", "r²SCAN force constants by finite differences, in our DFT code, 3 runs (174 to 175 atoms): 218 to 837 s each on 8 vCPUs (AMD EPYC).", "the molecule O₂ in each method, in our DFT code (2 atoms): 58 s on one H200.", "the molecule H₂ in each method, in our DFT code (2 atoms): 136 s on one H200.", "single points in r²SCAN, HSE06, DD-PBE0, HISS, with the search for lower states, in our DFT code (174 atoms): 136 s on one H200.", "single points in HSE06, with the search for lower states, in our DFT code (174 atoms): 39 s on one H200."]}